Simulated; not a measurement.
{"series": "on α-cristobalite SiO₂(101) with 4.9 single silanols per nm²: first La(iPrCp)₃ binds at O–H and loses iPrCp as iPrCpH; and in this step H₂O replaces the grafted group's iPrCp with OH, releasing iPrCpH, with or without a helper, whose own adsorption counts in energies from the gas", "what_changes": "the helping molecule", "about": "These values are gathered from the members' own records, and the series may have further members that aren't given here. A pair of members is compared in the methods that have both. The methods disagree on it if two put it in opposite orders, each by more than any stated margin, and it's otherwise too close to tell if one is within that margin. Signs are counted likewise. A percentage is null where the mean size is within the margin. Agreement between methods doesn't show that they're right.", "quantities": [{"quantity": "the barrier from the lowest earlier minimum on the surface to the saddle, in eV", "methods_and_checks": [{"for": ["none"], "about": "Plane-wave PAW DFT on slabs in VASP 6.6.1, with no zero-point terms. A learned potential proposed the structures, r²SCAN+rVV10 converged them, and any other method is a single point on those. This sort of step missed our check against measurements. Against 4 measured apparent activation energies, of silanes with silica's OH and of water with Al–CH₃, with zero-point terms added, r²SCAN+rVV10 was off by 0.27 eV on average (31% of their mean size), and too low in 2. On the same structures the error was 0.26 eV (30%) in HSE06-D3(BJ), 0.28 eV (33%) in rev-vdW-DF2, 0.48 eV (56%) in RPBE. Of 5 differences over 0.3 eV between those cases, r²SCAN+rVV10 had the right sign in 3, and was off by 0.45 eV (55%) on average. One reference was measured in supercritical CO₂, and one is our slope through two measured rates. No barrier of a metal precursor, or on a nitride, was checked. As a rough test of energies, one molecule's ligand exchanges in r²SCAN+rVV10 released this share of a whole cycle's measured heat, which includes the film's condensation: 72% for Al₂O₃. These checks, and any counts of repeated searches, are from calculations in our DFT code, another code. On our DFT code's structures for 81 cases, VASP's barriers and energies differed from that code's by a mean 0.016 eV in r²SCAN+rVV10 (1.4% of their mean size), by 0.009 eV or less in HSE06-D3(BJ) and RPBE (under 1%), and by 0.031 eV in rev-vdW-DF2 (3%). In the 38 quickest of 64 cases that were repeated whole, r²SCAN+rVV10's values differed by a median 0.013 eV (1%). But three of those searches ended with another path or site, and had values up to fourfold, or 1.5 eV, apart. RPBE has no dispersion term, so can put a state that dispersion binds, as it does a large adsorbed molecule, far too high. The methods' agreement is therefore also counted without it. A value “on a cluster” is a hybrid's on the slab, corrected to the named method on a cluster that is cut from it, and so isn't independent of that hybrid's."}, {"for": ["one H₂O from the gas, which passes the proton on"], "about": "Plane-wave PAW DFT on slabs in VASP 6.6.1, with no zero-point terms. A learned potential proposed the structures, r²SCAN+rVV10 converged them, and any other method is a single point on those. This sort of step missed our check against measurements. Against 4 measured apparent activation energies, of silanes with silica's OH and of water with Al–CH₃, with zero-point terms added, r²SCAN+rVV10 was off by 0.27 eV on average (31% of their mean size), and too low in 2. On the same structures the error was 0.26 eV (30%) in HSE06-D3(BJ), 0.28 eV (33%) in rev-vdW-DF2, 0.48 eV (56%) in RPBE. Of 5 differences over 0.3 eV between those cases, r²SCAN+rVV10 had the right sign in 3, and was off by 0.45 eV (55%) on average. One reference was measured in supercritical CO₂, and one is our slope through two measured rates. No barrier of a metal precursor, or on a nitride, was checked. As a rough test of energies, one molecule's ligand exchanges in r²SCAN+rVV10 released this share of a whole cycle's measured heat, which includes the film's condensation: 72% for Al₂O₃. These checks, and any counts of repeated searches, are from calculations in our DFT code, another code. On our DFT code's structures for 81 cases, VASP's barriers and energies differed from that code's by a mean 0.016 eV in r²SCAN+rVV10 (1.4% of their mean size), by 0.009 eV or less in HSE06-D3(BJ) and RPBE (under 1%), and by 0.031 eV in rev-vdW-DF2 (3%). In the 38 quickest of 64 cases that were repeated whole, r²SCAN+rVV10's values differed by a median 0.013 eV (1%). But three of those searches ended with another path or site, and had values up to fourfold, or 1.5 eV, apart. RPBE has no dispersion term, so can put a state that dispersion binds, as it does a large adsorbed molecule, far too high. The methods' agreement is therefore also counted without it."}], "members": [{"member": "none", "note": "Its own record lists a doubt. Its saddle is very loose, or another motion's.", "r²SCAN+rVV10": 0.88, "HSE06-D3(BJ)": 0.83, "rev-vdW-DF2": 0.79, "RPBE": 0.79, "ωB97M-V on a cluster": 0.92}, {"member": "one H₂O from the gas, which passes the proton on", "note": "Its own record lists a doubt.", "r²SCAN+rVV10": 1.45, "HSE06-D3(BJ)": 1.55, "rev-vdW-DF2": 1.38, "RPBE": 1.31}], "agreement": {"margin": 0.03, "all methods but RPBE and ωB97M-V on a cluster": {"on_each_member's_sign": {"agree": 2, "disagree": 0}, "on_each_pair's_order": {"agree": 1, "disagree": 0}}, "all methods": {"on_each_member's_sign": {"agree": 2, "disagree": 0}, "on_each_pair's_order": {"agree": 1, "disagree": 0}}, "HSE06-D3(BJ) against r²SCAN+rVV10": {"on_each_member's_sign": {"agree": 2, "disagree": 0}, "on_each_pair's_order": {"agree": 1, "disagree": 0}, "mean_difference": 0.025, "mean_absolute_difference_as_percent_of_the_mean_size": 6.4, "mean_absolute_difference_in_changes_between_members_as_percent_of_their_mean_size": 26.3}, "rev-vdW-DF2 against r²SCAN+rVV10": {"on_each_member's_sign": {"agree": 2, "disagree": 0}, "on_each_pair's_order": {"agree": 1, "disagree": 0}, "mean_difference": -0.08, "mean_absolute_difference_as_percent_of_the_mean_size": 6.9, "mean_absolute_difference_in_changes_between_members_as_percent_of_their_mean_size": 3.5}, "RPBE against r²SCAN+rVV10": {"on_each_member's_sign": {"agree": 2, "disagree": 0}, "on_each_pair's_order": {"agree": 1, "disagree": 0}, "mean_difference": -0.115, "mean_absolute_difference_as_percent_of_the_mean_size": 9.9, "mean_absolute_difference_in_changes_between_members_as_percent_of_their_mean_size": 8.8}}}, {"quantity": "the largest rise on the whole way from the reactants to the products, any desorption included, in eV", "methods_and_checks": [{"for": ["none"], "about": "Plane-wave PAW DFT on slabs in VASP 6.6.1, with no zero-point terms. A learned potential proposed the structures, r²SCAN+rVV10 converged them, and any other method is a single point on those. This sort of step missed our check against measurements. Against 4 measured apparent activation energies, of silanes with silica's OH and of water with Al–CH₃, with zero-point terms added, r²SCAN+rVV10 was off by 0.27 eV on average (31% of their mean size), and too low in 2. On the same structures the error was 0.26 eV (30%) in HSE06-D3(BJ), 0.28 eV (33%) in rev-vdW-DF2, 0.48 eV (56%) in RPBE. Of 5 differences over 0.3 eV between those cases, r²SCAN+rVV10 had the right sign in 3, and was off by 0.45 eV (55%) on average. One reference was measured in supercritical CO₂, and one is our slope through two measured rates. No barrier of a metal precursor, or on a nitride, was checked. As a rough test of energies, one molecule's ligand exchanges in r²SCAN+rVV10 released this share of a whole cycle's measured heat, which includes the film's condensation: 72% for Al₂O₃. These checks, and any counts of repeated searches, are from calculations in our DFT code, another code. On our DFT code's structures for 81 cases, VASP's barriers and energies differed from that code's by a mean 0.016 eV in r²SCAN+rVV10 (1.4% of their mean size), by 0.009 eV or less in HSE06-D3(BJ) and RPBE (under 1%), and by 0.031 eV in rev-vdW-DF2 (3%). In the 38 quickest of 64 cases that were repeated whole, r²SCAN+rVV10's values differed by a median 0.013 eV (1%). But three of those searches ended with another path or site, and had values up to fourfold, or 1.5 eV, apart. RPBE has no dispersion term, so can put a state that dispersion binds, as it does a large adsorbed molecule, far too high. The methods' agreement is therefore also counted without it. A value “on a cluster” is a hybrid's on the slab, corrected to the named method on a cluster that is cut from it, and so isn't independent of that hybrid's."}, {"for": ["one H₂O from the gas, which passes the proton on"], "about": "Plane-wave PAW DFT on slabs in VASP 6.6.1, with no zero-point terms. A learned potential proposed the structures, r²SCAN+rVV10 converged them, and any other method is a single point on those. This sort of step missed our check against measurements. Against 4 measured apparent activation energies, of silanes with silica's OH and of water with Al–CH₃, with zero-point terms added, r²SCAN+rVV10 was off by 0.27 eV on average (31% of their mean size), and too low in 2. On the same structures the error was 0.26 eV (30%) in HSE06-D3(BJ), 0.28 eV (33%) in rev-vdW-DF2, 0.48 eV (56%) in RPBE. Of 5 differences over 0.3 eV between those cases, r²SCAN+rVV10 had the right sign in 3, and was off by 0.45 eV (55%) on average. One reference was measured in supercritical CO₂, and one is our slope through two measured rates. No barrier of a metal precursor, or on a nitride, was checked. As a rough test of energies, one molecule's ligand exchanges in r²SCAN+rVV10 released this share of a whole cycle's measured heat, which includes the film's condensation: 72% for Al₂O₃. These checks, and any counts of repeated searches, are from calculations in our DFT code, another code. On our DFT code's structures for 81 cases, VASP's barriers and energies differed from that code's by a mean 0.016 eV in r²SCAN+rVV10 (1.4% of their mean size), by 0.009 eV or less in HSE06-D3(BJ) and RPBE (under 1%), and by 0.031 eV in rev-vdW-DF2 (3%). In the 38 quickest of 64 cases that were repeated whole, r²SCAN+rVV10's values differed by a median 0.013 eV (1%). But three of those searches ended with another path or site, and had values up to fourfold, or 1.5 eV, apart. RPBE has no dispersion term, so can put a state that dispersion binds, as it does a large adsorbed molecule, far too high. The methods' agreement is therefore also counted without it."}], "members": [{"member": "none", "note": "Its own record lists a doubt.", "r²SCAN+rVV10": 1.28, "HSE06-D3(BJ)": 1.24, "rev-vdW-DF2": 1.11, "RPBE": 0.79, "ωB97M-V on a cluster": 1.22}, {"member": "one H₂O from the gas, which passes the proton on", "note": "Its own record lists a doubt.", "r²SCAN+rVV10": 2.21, "HSE06-D3(BJ)": 2.1, "rev-vdW-DF2": 1.98, "RPBE": 1.31}], "agreement": {"margin": 0.03, "all methods but RPBE and ωB97M-V on a cluster": {"on_each_member's_sign": {"agree": 2, "disagree": 0}, "on_each_pair's_order": {"agree": 1, "disagree": 0}}, "all methods": {"on_each_member's_sign": {"agree": 2, "disagree": 0}, "on_each_pair's_order": {"agree": 1, "disagree": 0}}, "HSE06-D3(BJ) against r²SCAN+rVV10": {"on_each_member's_sign": {"agree": 2, "disagree": 0}, "on_each_pair's_order": {"agree": 1, "disagree": 0}, "mean_difference": -0.075, "mean_absolute_difference_as_percent_of_the_mean_size": 4.3, "mean_absolute_difference_in_changes_between_members_as_percent_of_their_mean_size": 7.5}, "rev-vdW-DF2 against r²SCAN+rVV10": {"on_each_member's_sign": {"agree": 2, "disagree": 0}, "on_each_pair's_order": {"agree": 1, "disagree": 0}, "mean_difference": -0.2, "mean_absolute_difference_as_percent_of_the_mean_size": 11.5, "mean_absolute_difference_in_changes_between_members_as_percent_of_their_mean_size": 6.5}, "RPBE against r²SCAN+rVV10": {"on_each_member's_sign": {"agree": 2, "disagree": 0}, "on_each_pair's_order": {"agree": 1, "disagree": 0}, "mean_difference": -0.695, "mean_absolute_difference_as_percent_of_the_mean_size": 39.8, "mean_absolute_difference_in_changes_between_members_as_percent_of_their_mean_size": 44.1}}}, {"quantity": "the saddle's energy from the gas, in eV", "methods_and_checks": [{"for": ["none"], "about": "Plane-wave PAW DFT on slabs in VASP 6.6.1, with no zero-point terms. A learned potential proposed the structures, r²SCAN+rVV10 converged them, and any other method is a single point on those. This sort of step missed our check against measurements. Against 4 measured apparent activation energies, of silanes with silica's OH and of water with Al–CH₃, with zero-point terms added, r²SCAN+rVV10 was off by 0.27 eV on average (31% of their mean size), and too low in 2. On the same structures the error was 0.26 eV (30%) in HSE06-D3(BJ), 0.28 eV (33%) in rev-vdW-DF2, 0.48 eV (56%) in RPBE. Of 5 differences over 0.3 eV between those cases, r²SCAN+rVV10 had the right sign in 3, and was off by 0.45 eV (55%) on average. One reference was measured in supercritical CO₂, and one is our slope through two measured rates. No barrier of a metal precursor, or on a nitride, was checked. As a rough test of energies, one molecule's ligand exchanges in r²SCAN+rVV10 released this share of a whole cycle's measured heat, which includes the film's condensation: 72% for Al₂O₃. These checks, and any counts of repeated searches, are from calculations in our DFT code, another code. On our DFT code's structures for 81 cases, VASP's barriers and energies differed from that code's by a mean 0.016 eV in r²SCAN+rVV10 (1.4% of their mean size), by 0.009 eV or less in HSE06-D3(BJ) and RPBE (under 1%), and by 0.031 eV in rev-vdW-DF2 (3%). In the 38 quickest of 64 cases that were repeated whole, r²SCAN+rVV10's values differed by a median 0.013 eV (1%). But three of those searches ended with another path or site, and had values up to fourfold, or 1.5 eV, apart. RPBE has no dispersion term, so can put a state that dispersion binds, as it does a large adsorbed molecule, far too high. The methods' agreement is therefore also counted without it. A value “on a cluster” is a hybrid's on the slab, corrected to the named method on a cluster that is cut from it, and so isn't independent of that hybrid's."}, {"for": ["one H₂O from the gas, which passes the proton on"], "about": "Plane-wave PAW DFT on slabs in VASP 6.6.1, with no zero-point terms. A learned potential proposed the structures, r²SCAN+rVV10 converged them, and any other method is a single point on those. This sort of step missed our check against measurements. Against 4 measured apparent activation energies, of silanes with silica's OH and of water with Al–CH₃, with zero-point terms added, r²SCAN+rVV10 was off by 0.27 eV on average (31% of their mean size), and too low in 2. On the same structures the error was 0.26 eV (30%) in HSE06-D3(BJ), 0.28 eV (33%) in rev-vdW-DF2, 0.48 eV (56%) in RPBE. Of 5 differences over 0.3 eV between those cases, r²SCAN+rVV10 had the right sign in 3, and was off by 0.45 eV (55%) on average. One reference was measured in supercritical CO₂, and one is our slope through two measured rates. No barrier of a metal precursor, or on a nitride, was checked. As a rough test of energies, one molecule's ligand exchanges in r²SCAN+rVV10 released this share of a whole cycle's measured heat, which includes the film's condensation: 72% for Al₂O₃. These checks, and any counts of repeated searches, are from calculations in our DFT code, another code. On our DFT code's structures for 81 cases, VASP's barriers and energies differed from that code's by a mean 0.016 eV in r²SCAN+rVV10 (1.4% of their mean size), by 0.009 eV or less in HSE06-D3(BJ) and RPBE (under 1%), and by 0.031 eV in rev-vdW-DF2 (3%). In the 38 quickest of 64 cases that were repeated whole, r²SCAN+rVV10's values differed by a median 0.013 eV (1%). But three of those searches ended with another path or site, and had values up to fourfold, or 1.5 eV, apart. RPBE has no dispersion term, so can put a state that dispersion binds, as it does a large adsorbed molecule, far too high. The methods' agreement is therefore also counted without it."}], "members": [{"member": "none", "note": "Its own record lists a doubt. Its saddle is very loose, or another motion's.", "r²SCAN+rVV10": 0.04, "HSE06-D3(BJ)": 0.03, "rev-vdW-DF2": -0.01, "RPBE": 0.41, "ωB97M-V on a cluster": 0.14}, {"member": "one H₂O from the gas, which passes the proton on", "note": "Its own record lists a doubt.", "r²SCAN+rVV10": -0.27, "HSE06-D3(BJ)": -0.06, "rev-vdW-DF2": -0.24, "RPBE": 0.56}], "agreement": {"margin": 0.03, "all methods but RPBE and ωB97M-V on a cluster": {"on_each_member's_sign": {"agree": 1, "disagree": 0, "too_close_to_tell": 1}, "on_each_pair's_order": {"agree": 1, "disagree": 0}}, "all methods": {"on_each_member's_sign": {"agree": 0, "disagree": 1, "too_close_to_tell": 1}, "on_each_pair's_order": {"agree": 0, "disagree": 1}}, "HSE06-D3(BJ) against r²SCAN+rVV10": {"on_each_member's_sign": {"agree": 1, "disagree": 0, "too_close_to_tell": 1}, "on_each_pair's_order": {"agree": 1, "disagree": 0}, "mean_difference": 0.1, "mean_absolute_difference_as_percent_of_the_mean_size": 71.0, "mean_absolute_difference_in_changes_between_members_as_percent_of_their_mean_size": 71.0}, "rev-vdW-DF2 against r²SCAN+rVV10": {"on_each_member's_sign": {"agree": 1, "disagree": 0, "too_close_to_tell": 1}, "on_each_pair's_order": {"agree": 1, "disagree": 0}, "mean_difference": -0.01, "mean_absolute_difference_as_percent_of_the_mean_size": 25.8, "mean_absolute_difference_in_changes_between_members_as_percent_of_their_mean_size": 25.8}, "RPBE against r²SCAN+rVV10": {"on_each_member's_sign": {"agree": 1, "disagree": 1}, "on_each_pair's_order": {"agree": 0, "disagree": 1}, "mean_difference": 0.6, "mean_absolute_difference_as_percent_of_the_mean_size": 387.1, "mean_absolute_difference_in_changes_between_members_as_percent_of_their_mean_size": 148.4}}}, {"quantity": "the adsorption energy, in eV", "methods_and_checks": [{"for": ["none"], "about": "Plane-wave PAW DFT on slabs in VASP 6.6.1, with no zero-point terms. A learned potential proposed the structures, r²SCAN+rVV10 converged them, and any other method is a single point on those. This sort of step missed our check against measurements. Against 4 measured apparent activation energies, of silanes with silica's OH and of water with Al–CH₃, with zero-point terms added, r²SCAN+rVV10 was off by 0.27 eV on average (31% of their mean size), and too low in 2. On the same structures the error was 0.26 eV (30%) in HSE06-D3(BJ), 0.28 eV (33%) in rev-vdW-DF2, 0.48 eV (56%) in RPBE. Of 5 differences over 0.3 eV between those cases, r²SCAN+rVV10 had the right sign in 3, and was off by 0.45 eV (55%) on average. One reference was measured in supercritical CO₂, and one is our slope through two measured rates. No barrier of a metal precursor, or on a nitride, was checked. As a rough test of energies, one molecule's ligand exchanges in r²SCAN+rVV10 released this share of a whole cycle's measured heat, which includes the film's condensation: 72% for Al₂O₃. These checks, and any counts of repeated searches, are from calculations in our DFT code, another code. On our DFT code's structures for 81 cases, VASP's barriers and energies differed from that code's by a mean 0.016 eV in r²SCAN+rVV10 (1.4% of their mean size), by 0.009 eV or less in HSE06-D3(BJ) and RPBE (under 1%), and by 0.031 eV in rev-vdW-DF2 (3%). In the 38 quickest of 64 cases that were repeated whole, r²SCAN+rVV10's values differed by a median 0.013 eV (1%). But three of those searches ended with another path or site, and had values up to fourfold, or 1.5 eV, apart. RPBE has no dispersion term, so can put a state that dispersion binds, as it does a large adsorbed molecule, far too high. The methods' agreement is therefore also counted without it. A value “on a cluster” is a hybrid's on the slab, corrected to the named method on a cluster that is cut from it, and so isn't independent of that hybrid's."}, {"for": ["one H₂O from the gas, which passes the proton on"], "about": "Plane-wave PAW DFT on slabs in VASP 6.6.1, with no zero-point terms. A learned potential proposed the structures, r²SCAN+rVV10 converged them, and any other method is a single point on those. This sort of step missed our check against measurements. Against 4 measured apparent activation energies, of silanes with silica's OH and of water with Al–CH₃, with zero-point terms added, r²SCAN+rVV10 was off by 0.27 eV on average (31% of their mean size), and too low in 2. On the same structures the error was 0.26 eV (30%) in HSE06-D3(BJ), 0.28 eV (33%) in rev-vdW-DF2, 0.48 eV (56%) in RPBE. Of 5 differences over 0.3 eV between those cases, r²SCAN+rVV10 had the right sign in 3, and was off by 0.45 eV (55%) on average. One reference was measured in supercritical CO₂, and one is our slope through two measured rates. No barrier of a metal precursor, or on a nitride, was checked. As a rough test of energies, one molecule's ligand exchanges in r²SCAN+rVV10 released this share of a whole cycle's measured heat, which includes the film's condensation: 72% for Al₂O₃. These checks, and any counts of repeated searches, are from calculations in our DFT code, another code. On our DFT code's structures for 81 cases, VASP's barriers and energies differed from that code's by a mean 0.016 eV in r²SCAN+rVV10 (1.4% of their mean size), by 0.009 eV or less in HSE06-D3(BJ) and RPBE (under 1%), and by 0.031 eV in rev-vdW-DF2 (3%). In the 38 quickest of 64 cases that were repeated whole, r²SCAN+rVV10's values differed by a median 0.013 eV (1%). But three of those searches ended with another path or site, and had values up to fourfold, or 1.5 eV, apart. RPBE has no dispersion term, so can put a state that dispersion binds, as it does a large adsorbed molecule, far too high. The methods' agreement is therefore also counted without it."}], "members": [{"member": "none", "note": "Its own record lists a doubt.", "r²SCAN+rVV10": -0.84, "HSE06-D3(BJ)": -0.8, "rev-vdW-DF2": -0.8, "RPBE": -0.38, "ωB97M-V on a cluster": -0.78}, {"member": "one H₂O from the gas, which passes the proton on", "note": "Its own record lists a doubt.", "r²SCAN+rVV10": -1.72, "HSE06-D3(BJ)": -1.61, "rev-vdW-DF2": -1.62, "RPBE": -0.75}], "agreement": {"margin": 0.03, "all methods but RPBE and ωB97M-V on a cluster": {"on_each_member's_sign": {"agree": 2, "disagree": 0}, "on_each_pair's_order": {"agree": 1, "disagree": 0}}, "all methods": {"on_each_member's_sign": {"agree": 2, "disagree": 0}, "on_each_pair's_order": {"agree": 1, "disagree": 0}}, "HSE06-D3(BJ) against r²SCAN+rVV10": {"on_each_member's_sign": {"agree": 2, "disagree": 0}, "on_each_pair's_order": {"agree": 1, "disagree": 0}, "mean_difference": 0.075, "mean_absolute_difference_as_percent_of_the_mean_size": 5.9, "mean_absolute_difference_in_changes_between_members_as_percent_of_their_mean_size": 8.0}, "rev-vdW-DF2 against r²SCAN+rVV10": {"on_each_member's_sign": {"agree": 2, "disagree": 0}, "on_each_pair's_order": {"agree": 1, "disagree": 0}, "mean_difference": 0.07, "mean_absolute_difference_as_percent_of_the_mean_size": 5.5, "mean_absolute_difference_in_changes_between_members_as_percent_of_their_mean_size": 6.8}, "RPBE against r²SCAN+rVV10": {"on_each_member's_sign": {"agree": 2, "disagree": 0}, "on_each_pair's_order": {"agree": 1, "disagree": 0}, "mean_difference": 0.715, "mean_absolute_difference_as_percent_of_the_mean_size": 55.9, "mean_absolute_difference_in_changes_between_members_as_percent_of_their_mean_size": 58.0}}}, {"quantity": "the reaction energy, in eV", "methods_and_checks": [{"for": ["none"], "about": "Plane-wave PAW DFT on slabs in VASP 6.6.1, with no zero-point terms. A learned potential proposed the structures, r²SCAN+rVV10 converged them, and any other method is a single point on those. This sort of step missed our check against measurements. Against 4 measured apparent activation energies, of silanes with silica's OH and of water with Al–CH₃, with zero-point terms added, r²SCAN+rVV10 was off by 0.27 eV on average (31% of their mean size), and too low in 2. On the same structures the error was 0.26 eV (30%) in HSE06-D3(BJ), 0.28 eV (33%) in rev-vdW-DF2, 0.48 eV (56%) in RPBE. Of 5 differences over 0.3 eV between those cases, r²SCAN+rVV10 had the right sign in 3, and was off by 0.45 eV (55%) on average. One reference was measured in supercritical CO₂, and one is our slope through two measured rates. No barrier of a metal precursor, or on a nitride, was checked. As a rough test of energies, one molecule's ligand exchanges in r²SCAN+rVV10 released this share of a whole cycle's measured heat, which includes the film's condensation: 72% for Al₂O₃. These checks, and any counts of repeated searches, are from calculations in our DFT code, another code. On our DFT code's structures for 81 cases, VASP's barriers and energies differed from that code's by a mean 0.016 eV in r²SCAN+rVV10 (1.4% of their mean size), by 0.009 eV or less in HSE06-D3(BJ) and RPBE (under 1%), and by 0.031 eV in rev-vdW-DF2 (3%). In the 38 quickest of 64 cases that were repeated whole, r²SCAN+rVV10's values differed by a median 0.013 eV (1%). But three of those searches ended with another path or site, and had values up to fourfold, or 1.5 eV, apart. RPBE has no dispersion term, so can put a state that dispersion binds, as it does a large adsorbed molecule, far too high. The methods' agreement is therefore also counted without it. A value “on a cluster” is a hybrid's on the slab, corrected to the named method on a cluster that is cut from it, and so isn't independent of that hybrid's."}, {"for": ["one H₂O from the gas, which passes the proton on"], "about": "Plane-wave PAW DFT on slabs in VASP 6.6.1, with no zero-point terms. A learned potential proposed the structures, r²SCAN+rVV10 converged them, and any other method is a single point on those. This sort of step missed our check against measurements. Against 4 measured apparent activation energies, of silanes with silica's OH and of water with Al–CH₃, with zero-point terms added, r²SCAN+rVV10 was off by 0.27 eV on average (31% of their mean size), and too low in 2. On the same structures the error was 0.26 eV (30%) in HSE06-D3(BJ), 0.28 eV (33%) in rev-vdW-DF2, 0.48 eV (56%) in RPBE. Of 5 differences over 0.3 eV between those cases, r²SCAN+rVV10 had the right sign in 3, and was off by 0.45 eV (55%) on average. One reference was measured in supercritical CO₂, and one is our slope through two measured rates. No barrier of a metal precursor, or on a nitride, was checked. As a rough test of energies, one molecule's ligand exchanges in r²SCAN+rVV10 released this share of a whole cycle's measured heat, which includes the film's condensation: 72% for Al₂O₃. These checks, and any counts of repeated searches, are from calculations in our DFT code, another code. On our DFT code's structures for 81 cases, VASP's barriers and energies differed from that code's by a mean 0.016 eV in r²SCAN+rVV10 (1.4% of their mean size), by 0.009 eV or less in HSE06-D3(BJ) and RPBE (under 1%), and by 0.031 eV in rev-vdW-DF2 (3%). In the 38 quickest of 64 cases that were repeated whole, r²SCAN+rVV10's values differed by a median 0.013 eV (1%). But three of those searches ended with another path or site, and had values up to fourfold, or 1.5 eV, apart. RPBE has no dispersion term, so can put a state that dispersion binds, as it does a large adsorbed molecule, far too high. The methods' agreement is therefore also counted without it."}], "members": [{"member": "none", "note": "Its own record lists a doubt.", "r²SCAN+rVV10": 0.44, "HSE06-D3(BJ)": 0.44, "rev-vdW-DF2": 0.32, "RPBE": -0.51, "ωB97M-V on a cluster": 0.44}, {"member": "one H₂O from the gas, which passes the proton on", "note": "Its own record lists a doubt.", "r²SCAN+rVV10": 0.43, "HSE06-D3(BJ)": 0.46, "rev-vdW-DF2": 0.32, "RPBE": -0.53}], "agreement": {"margin": 0.03, "all methods but RPBE and ωB97M-V on a cluster": {"on_each_member's_sign": {"agree": 2, "disagree": 0}, "on_each_pair's_order": {"agree": 0, "disagree": 0, "too_close_to_tell": 1}}, "all methods": {"on_each_member's_sign": {"agree": 0, "disagree": 2}, "on_each_pair's_order": {"agree": 0, "disagree": 0, "too_close_to_tell": 1}}, "HSE06-D3(BJ) against r²SCAN+rVV10": {"on_each_member's_sign": {"agree": 2, "disagree": 0}, "on_each_pair's_order": {"agree": 0, "disagree": 0, "too_close_to_tell": 1}, "mean_difference": 0.015, "mean_absolute_difference_as_percent_of_the_mean_size": 3.4, "mean_absolute_difference_in_changes_between_members_as_percent_of_their_mean_size": null}, "rev-vdW-DF2 against r²SCAN+rVV10": {"on_each_member's_sign": {"agree": 2, "disagree": 0}, "on_each_pair's_order": {"agree": 0, "disagree": 0, "too_close_to_tell": 1}, "mean_difference": -0.115, "mean_absolute_difference_as_percent_of_the_mean_size": 26.4, "mean_absolute_difference_in_changes_between_members_as_percent_of_their_mean_size": null}, "RPBE against r²SCAN+rVV10": {"on_each_member's_sign": {"agree": 0, "disagree": 2}, "on_each_pair's_order": {"agree": 0, "disagree": 0, "too_close_to_tell": 1}, "mean_difference": -0.955, "mean_absolute_difference_as_percent_of_the_mean_size": 219.5, "mean_absolute_difference_in_changes_between_members_as_percent_of_their_mean_size": null}}}]}